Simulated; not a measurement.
{"series": "Ions by the loss of vinyl from AlHₙ(vinyl), in the gas", "what_changes": "the number of H ligands, n", "about": "These values are gathered from the members' own records, and the series may have further members that aren't given here. A pair of members is compared in the methods that have both. The methods disagree on it if two put it in opposite orders, each by more than any stated margin, and it's otherwise too close to tell if one is within that margin. Signs are counted likewise. A percentage is null where the mean size is within the margin. Agreement between methods doesn't show that they're right.", "quantities": [{"quantity": "the threshold at 0 K of dissociative attachment, with the electron on what is lost, in eV", "methods_and_checks": ["A threshold is the least energy that an electron has to bring for the parts at rest, with no barrier or resonance calculated, and a negative one means that the step gives out energy. Single points in PySCF, in a triple-zeta basis with diffuse functions (quadruple zeta for CCSD(T)), on ωB97X-D3(BJ) structures, with a shared spin–orbit shift and, unless the value is vertical, zero-point energy. A member may never have been made. Each ion has the lowest form that any start reached. Other isomers weren't searched for, and may lie lower. Thresholds of attachment aren't checked against measurements."], "members": [{"member": "e⁻ + Al(vinyl) → Al + C2H3⁻", "ωB97M-V": 2.79, "PBE0-D3(BJ)": 2.77, "r²SCAN-D4": 2.7, "B2GP-PLYP-D3(BJ)": 2.81, "CCSD(T)": 2.75}, {"member": "e⁻ + AlH(vinyl) → AlH + C2H3⁻", "ωB97M-V": 1.49, "PBE0-D3(BJ)": 1.89, "r²SCAN-D4": 1.99, "B2GP-PLYP-D3(BJ)": 1.78, "CCSD(T)": 1.63}, {"member": "e⁻ + AlH2(vinyl) → AlH2 + C2H3⁻", "ωB97M-V": 3.27, "PBE0-D3(BJ)": 3.2, "r²SCAN-D4": 3.13, "B2GP-PLYP-D3(BJ)": 3.28, "CCSD(T)": 3.23}], "agreement": {"margin": 0.05, "all methods": {"on_each_member's_sign": {"agree": 3, "disagree": 0}, "on_each_pair's_order": {"agree": 3, "disagree": 0}}, "PBE0-D3(BJ) against ωB97M-V": {"on_each_member's_sign": {"agree": 3, "disagree": 0}, "on_each_pair's_order": {"agree": 3, "disagree": 0}, "mean_difference": 0.103, "mean_absolute_difference_as_percent_of_the_mean_size": 6.5, "mean_absolute_difference_in_changes_between_members_as_percent_of_their_mean_size": 26.4}, "r²SCAN-D4 against ωB97M-V": {"on_each_member's_sign": {"agree": 3, "disagree": 0}, "on_each_pair's_order": {"agree": 3, "disagree": 0}, "mean_difference": 0.09, "mean_absolute_difference_as_percent_of_the_mean_size": 9.7, "mean_absolute_difference_in_changes_between_members_as_percent_of_their_mean_size": 36.0}, "B2GP-PLYP-D3(BJ) against ωB97M-V": {"on_each_member's_sign": {"agree": 3, "disagree": 0}, "on_each_pair's_order": {"agree": 3, "disagree": 0}, "mean_difference": 0.107, "mean_absolute_difference_as_percent_of_the_mean_size": 4.2, "mean_absolute_difference_in_changes_between_members_as_percent_of_their_mean_size": 15.7}, "CCSD(T) against ωB97M-V": {"on_each_member's_sign": {"agree": 3, "disagree": 0}, "on_each_pair's_order": {"agree": 3, "disagree": 0}, "mean_difference": 0.02, "mean_absolute_difference_as_percent_of_the_mean_size": 2.9, "mean_absolute_difference_in_changes_between_members_as_percent_of_their_mean_size": 10.1}}}, {"quantity": "the threshold at 0 K of dissociative ionisation, in eV", "methods_and_checks": ["A threshold is the least energy that an electron has to bring for the parts at rest, with no barrier or resonance calculated, and a negative one means that the step gives out energy. Single points in PySCF, in a triple-zeta basis with diffuse functions (quadruple zeta for CCSD(T)), on ωB97X-D3(BJ) structures, with a shared spin–orbit shift and, unless the value is vertical, zero-point energy. A member may never have been made. Each ion has the lowest form that any start reached. Other isomers weren't searched for, and may lie lower. The check that follows covers only the members that are marked as within it. On 16 measured thresholds of dissociative ionisation (of halomethanes, three hydrides and three carbonyls), ωB97M-V is off by a mean of 0.25 eV (2.1%), which passes the limit of 3% that was set beforehand, as do its trends."], "members": [{"member": "e⁻ + Al(vinyl) → Al⁺ + C2H3 + 2 e⁻", "ωB97M-V": 9.15, "PBE0-D3(BJ)": 9.38, "r²SCAN-D4": 9.32, "B2GP-PLYP-D3(BJ)": 9.29, "CCSD(T)": 9.39}, {"member": "e⁻ + AlH(vinyl) → AlH⁺ + C2H3 + 2 e⁻", "ωB97M-V": 10.4, "PBE0-D3(BJ)": 10.54, "r²SCAN-D4": 10.46, "B2GP-PLYP-D3(BJ)": 10.49, "CCSD(T)": 10.58}, {"member": "e⁻ + AlH2(vinyl) → AlH2⁺ + C2H3 + 2 e⁻", "ωB97M-V": 10.94, "PBE0-D3(BJ)": 10.93, "r²SCAN-D4": 10.87, "B2GP-PLYP-D3(BJ)": 10.94, "CCSD(T)": 11.0}], "agreement": {"margin": 0.05, "all methods": {"on_each_member's_sign": {"agree": 3, "disagree": 0}, "on_each_pair's_order": {"agree": 3, "disagree": 0}}, "PBE0-D3(BJ) against ωB97M-V": {"on_each_member's_sign": {"agree": 3, "disagree": 0}, "on_each_pair's_order": {"agree": 3, "disagree": 0}, "mean_difference": 0.12, "mean_absolute_difference_as_percent_of_the_mean_size": 1.2, "mean_absolute_difference_in_changes_between_members_as_percent_of_their_mean_size": 13.4}, "r²SCAN-D4 against ωB97M-V": {"on_each_member's_sign": {"agree": 3, "disagree": 0}, "on_each_pair's_order": {"agree": 3, "disagree": 0}, "mean_difference": 0.0533, "mean_absolute_difference_as_percent_of_the_mean_size": 1.0, "mean_absolute_difference_in_changes_between_members_as_percent_of_their_mean_size": 13.4}, "B2GP-PLYP-D3(BJ) against ωB97M-V": {"on_each_member's_sign": {"agree": 3, "disagree": 0}, "on_each_pair's_order": {"agree": 3, "disagree": 0}, "mean_difference": 0.0767, "mean_absolute_difference_as_percent_of_the_mean_size": 0.8, "mean_absolute_difference_in_changes_between_members_as_percent_of_their_mean_size": 7.8}, "CCSD(T) against ωB97M-V": {"on_each_member's_sign": {"agree": 3, "disagree": 0}, "on_each_pair's_order": {"agree": 3, "disagree": 0}, "mean_difference": 0.16, "mean_absolute_difference_as_percent_of_the_mean_size": 1.6, "mean_absolute_difference_in_changes_between_members_as_percent_of_their_mean_size": 10.1}}}, {"quantity": "the threshold at 0 K of dissociative attachment, with the electron on what remains, in eV", "methods_and_checks": ["A threshold is the least energy that an electron has to bring for the parts at rest, with no barrier or resonance calculated, and a negative one means that the step gives out energy. Single points in PySCF, in a triple-zeta basis with diffuse functions (quadruple zeta for CCSD(T)), on ωB97X-D3(BJ) structures, with a shared spin–orbit shift and, unless the value is vertical, zero-point energy. A member may never have been made. Each ion has the lowest form that any start reached. Other isomers weren't searched for, and may lie lower. Thresholds of attachment aren't checked against measurements."], "members": [{"member": "e⁻ + Al(vinyl) → Al⁻ + C2H3", "ωB97M-V": 3.17, "PBE0-D3(BJ)": 2.79, "r²SCAN-D4": 2.57, "B2GP-PLYP-D3(BJ)": 3.1, "CCSD(T)": 2.99}, {"member": "e⁻ + AlH(vinyl) → AlH⁻ + C2H3", "ωB97M-V": 2.14, "PBE0-D3(BJ)": 2.09, "r²SCAN-D4": 2.03, "B2GP-PLYP-D3(BJ)": 2.27, "CCSD(T)": 2.09}, {"member": "e⁻ + AlH2(vinyl) → AlH2⁻ + C2H3", "ωB97M-V": 2.86, "PBE0-D3(BJ)": 2.72, "r²SCAN-D4": 2.66, "B2GP-PLYP-D3(BJ)": 2.96, "CCSD(T)": 2.78}], "agreement": {"margin": 0.05, "all methods": {"on_each_member's_sign": {"agree": 3, "disagree": 0}, "on_each_pair's_order": {"agree": 2, "disagree": 1}}, "PBE0-D3(BJ) against ωB97M-V": {"on_each_member's_sign": {"agree": 3, "disagree": 0}, "on_each_pair's_order": {"agree": 3, "disagree": 0}, "mean_difference": -0.19, "mean_absolute_difference_as_percent_of_the_mean_size": 7.0, "mean_absolute_difference_in_changes_between_members_as_percent_of_their_mean_size": 32.0}, "r²SCAN-D4 against ωB97M-V": {"on_each_member's_sign": {"agree": 3, "disagree": 0}, "on_each_pair's_order": {"agree": 2, "disagree": 1}, "mean_difference": -0.303, "mean_absolute_difference_as_percent_of_the_mean_size": 11.1, "mean_absolute_difference_in_changes_between_members_as_percent_of_their_mean_size": 47.6}, "B2GP-PLYP-D3(BJ) against ωB97M-V": {"on_each_member's_sign": {"agree": 3, "disagree": 0}, "on_each_pair's_order": {"agree": 3, "disagree": 0}, "mean_difference": 0.0533, "mean_absolute_difference_as_percent_of_the_mean_size": 3.7, "mean_absolute_difference_in_changes_between_members_as_percent_of_their_mean_size": 19.4}, "CCSD(T) against ωB97M-V": {"on_each_member's_sign": {"agree": 3, "disagree": 0}, "on_each_pair's_order": {"agree": 3, "disagree": 0}, "mean_difference": -0.103, "mean_absolute_difference_as_percent_of_the_mean_size": 3.8, "mean_absolute_difference_in_changes_between_members_as_percent_of_their_mean_size": 12.6}}}]}